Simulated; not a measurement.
{"formula": "CdMo6S8", "space_group": "R-3", "property": "surface energy and work function", "of": {"face": "(0 1 -1 2)", "termination": "S, with S at 0.26 Å and Mo at 0.83 Å beneath it as cut"}, "method": {"name": "r²SCAN on a slab", "program": "dft", "known_error": "In our r²SCAN tests, work functions were 0.2 eV too low on average and up to 0.7 (37 faces of 16 crystals), and five elements' mean surface energies within 21% of measurement; compounds' are untested."}, "notes": ["The surface stress is rough: in our test on one face of a metal, it went from 0.8 to 1.9 N/m with the mesh and the thickness.", "The cut isn't flat, but goes round some atoms.", "The cut breaks 6.5 Mo–S (2.51 Å), 3.3 Cd–S (2.45 Å) and 3.3 Mo–Mo (3.26 Å) bonds per nm², besides 3.3 Cd–S (3.21 Å) contacts, for the two new faces together.", "The slab is bare and stoichiometric. A learned potential (PET-OMat) chose its cut and starting positions, from which r²SCAN relaxed it. A reconstruction may have been missed, and no other thickness was tried."], "values": {"surface_energy_J_per_m2": 0.65, "work_function_eV": 5.36, "tensile_surface_stress_averaged_over_directions_N_per_m": 0.5, "outer_atoms_move_out_from_slab_middle_A": {"S": 0.12}}, "structure": {"cell": {"a": 9.42, "c": 10.834}, "sites": [["Cd", "3a", 0, 0, 0], ["Mo", "18f", 0.0145, 0.1718, 0.3962], ["S", "6c", 0, 0, 0.2259], ["S", "18f", 0.0169, 0.3833, 0.2535]], "relaxed_in": "r²SCAN", "starting_structure": "a calculated one from the Materials Project", "slab": {"atoms": 45, "thickness_A": 13.5, "surface_cell": {"a": 6.53, "b": 9.42, "gamma": 90.0}}}, "ground_state": {"method": "r²SCAN", "program": "dft", "energy_above_hull_meV_per_atom": 4, "magnetic_order": "none"}, "notes_on_the_results": {"notes": ["The remaining notes are on the crystal's structure and ground state.", "The ground state's Fermi level lies about 0.4 eV below a gap of about 0.7 eV, with 2 holes between them for every 15 atoms."]}, "run_times": {"this_property": ["The learned potential PET-OMat, first guess at the structure, which DFT may not use (15 atoms): 12 s on 4 vCPUs (AMD EPYC).", "The learned potential PET-OMat, screening and relaxations of candidate slabs, 3 runs (at most 112 atoms): from 76 s (1 face) to 6.4 min (13 faces) on 16 vCPUs (AMD EPYC), summing to 9.3 min.", "r²SCAN relaxation in a fixed cell, 3 runs (cell with vacuum): from 87 s (45 atoms, 24 k-points, 10 steps) to 2.1 min (60 atoms, 18 k-points, 8 steps) on 16 vCPUs (AMD EPYC), summing to 5.1 min.", "r²SCAN single point, 6 runs: from 41 s (15 atoms, 810 k-points) to 1.8 min (60 atoms, 45 k-points, cell with vacuum) on 16 vCPUs (AMD EPYC), summing to 6.8 min.", "Together these used 5.7 vCPU-hours.", "These runs were for 3 cuts of its faces together."]}}